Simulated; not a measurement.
{"formula": "Sc5Ru4Rh", "space_group": "P4/mmm", "property": "electric field gradients and quadrupole couplings", "method": {"name": "r²SCAN", "program": "dft", "known_error": "In our tests on 74 crystals, 83 quadrupole couplings of various elements lay typically 10% from the measured ones, and within 25% four times in five, though small ones can be far off."}, "notes": ["The gradients are for atoms at rest. Vzz is the tensor's principal value of largest size. A coupling is the size of eQVzz/h, for the isotope's tabulated quadrupole moment Q (Stone, IAEA, INDC(NDS)-0833, 2021). A site's number counts its element's sites in the structure's order."], "caution": "Some of these results are doubtful; see the notes after them.", "structure": {"cell": {"a": 3.195, "c": 15.985}, "sites": [["Sc", "1a", 0, 0, 0], ["Sc", "2g", 0, 0, 0.1992], ["Sc", "2g", 0, 0, 0.3974], ["Ru", "2h", 0.5, 0.5, 0.1002], ["Ru", "2h", 0.5, 0.5, 0.3008], ["Rh", "1d", 0.5, 0.5, 0.5]], "relaxed_in": "r²SCAN", "starting_structure": "a calculated one from the Alexandria database"}, "values": {"sites": {"Sc1": {"Vzz_1e21_V_per_m2": 0.11, "asymmetry": 0.0, "Vzz_axis": "along c", "isotope": "45Sc", "quadrupole_coupling_size_MHz": 0.563, "highest_NQR_line_MHz": 0.121}, "Sc2": {"Vzz_1e21_V_per_m2": 0.01}, "Sc3": {"Vzz_1e21_V_per_m2": -0.02}, "Ru1": {"Vzz_1e21_V_per_m2": -0.44, "asymmetry": 0.0, "isotope": "101Ru", "quadrupole_coupling_size_MHz": 4.9, "highest_NQR_line_MHz": 1.47}, "Ru2": {"Vzz_1e21_V_per_m2": 1.28, "asymmetry": 0.0, "isotope": "101Ru", "quadrupole_coupling_size_MHz": 14.2, "highest_NQR_line_MHz": 4.27}, "Rh": {"Vzz_1e21_V_per_m2": -1.68, "asymmetry": 0.0}}}, "ground_state": {"method": "r²SCAN", "program": "dft", "energy_above_hull_meV_per_atom": 3, "magnetic_order": "none"}, "notes_on_the_results": {"notes": ["At Sc1, a coarser mesh of k-points changes the gradient by 9%.", "At Sc2, a coarser mesh of k-points changes the gradient by 177%.", "At Sc3, a coarser mesh of k-points changes the gradient by 55%.", "At Ru1, Ru2 and Rh, a coarser mesh of k-points may change the gradient by up to a quarter, or by 0.04 × 10²¹ V/m² where it is small.", "At Sc2 the asymmetry comes out as 0.00, with Vzz along c, and 45Sc's coupling and highest NQR line as 0.039 and 0.008 MHz. Only Vzz is given as a value, and it shows only that the gradient is near zero, since in a metal so small a one may be mostly the k-mesh's noise.", "At Sc3 the asymmetry comes out as 0.00, with Vzz along c, and 45Sc's coupling and highest NQR line as 0.101 and 0.022 MHz. Only Vzz is given as a value, and it shows only that the gradient is near zero, since in a metal so small a one may be mostly the k-mesh's noise."]}, "run_times": {"this_property": ["r²SCAN single point with electric field gradients (10 atoms, 2,592 k-points): 16 s on 16 vCPUs (AMD EPYC).", "r²SCAN single point with electric field gradients (10 atoms, 1,176 k-points): 31 s on 4 vCPUs (AMD EPYC).", "Together these used 6.3 vCPU-minutes."]}}